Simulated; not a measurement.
{"formula": "LaNi5", "space_group": "P6/mmm", "property": "the elastic constants, and the bulk, shear and Young's moduli, in a hybrid", "method": {"name": "small strains in a hybrid, starting from the crystal as relaxed in B3LYP", "program": "dft", "run_in": "B3LYP", "in_general": "The crystal is strained slightly along each independent direction, in the hybrid that relaxed it and its own magnetic order. Each cell's atoms are relaxed on a coarse k-mesh, and r²SCAN's change of stress on a fine one corrects for that, except in a magnetic or correlated insulator, or where a strain nearly closes r²SCAN's gap. The moduli are Hill's means at 0 K. The DFT code relaxes the crystal and each strained cell's atoms, and gives the stresses. Our own scripts combine them and fit the constants.", "caveats": ["Those differ slightly, which adds to the error of any difference between the runs, and can by itself fail a check."]}, "caution": "Some of these results are doubtful; see the notes after them.", "structure": {"cell": {"a": 4.996, "c": 4.155}, "sites": [["La", "1a", 0, 0, 0], ["Ni", "2c", "1/3", "2/3", 0], ["Ni", "3g", 0.5, 0, 0.5]], "relaxed_in": "B3LYP", "starting_structure": "a measured one from the Crystallography Open Database"}, "values": {"bulk_modulus_in_GPa": 116, "shear_modulus_in_GPa": 46, "Young's_modulus_in_GPa": 122}, "notes_on_the_results": {"notes": ["The DFT code strained the relaxed crystal in B3LYP. Its largest moment is 0.64 μB. Its stresses are corrected for a coarse k-mesh by runs of r²SCAN. r²SCAN has next to no gap there, so a second coarse mesh checks that correction. With unscreened exchange a metal's shear constants may be further off. HSE06 is poor for d metals. In a magnetic alloy or element, B3LYP has several states of the d orbitals, and one of lower symmetry may lie below this one. In our tests in HSE06 one did in four of eight such metals, by 0.04 to 0.21 eV per atom.", "Elastic constants in GPa (atoms relaxed under strains of about 2%, x along a and y in the plane of a and b): C₁₁ = 182, C₁₂ = 108, C₁₃ = 68.3, C₃₃ = 194, C₄₄ = 47.2.", "A polycrystal, by Hill's mean: bulk modulus 116 GPa, shear modulus 46.0 GPa, Young's modulus 122 GPa, Poisson's ratio 0.33.", "With 252 k-points on the coarse mesh in place of 150, the bulk and shear moduli are 116 and 44.1 GPa, and single strains' stiffnesses move by up to 8%.", "Held at B3LYP's lattice and not its own, and with its atoms relaxed, r²SCAN gives a bulk modulus of 105 GPa and a shear modulus of 47.4 GPa."], "on_the_method": {"caveats": ["The DFT code strained the relaxed crystal in B3LYP. Its largest moment is 0.64 μB. Its stresses are corrected for a coarse k-mesh by runs of r²SCAN.", "With 252 k-points on the coarse mesh in place of 150, the bulk and shear moduli are 116 and 44.1 GPa, and single strains' stiffnesses move by up to 8%.", "r²SCAN has next to no gap there, so a second coarse mesh checks that correction. With unscreened exchange a metal's shear constants may be further off. HSE06 is poor for d metals. In a magnetic alloy or element, B3LYP has several states of the d orbitals, and one of lower symmetry may lie below this one. In our tests in HSE06 one did in four of eight such metals, by 0.04 to 0.21 eV per atom."]}}, "run_times": {"this_calculation": ["r²SCAN relaxation in a fixed cell for the elastic constants, 5 runs (6 atoms, 3,136 k-points, spin-polarised): from 25 s (1 step) to 5.1 min (5 steps) on 16 vCPUs, summing to 11 min.", "B3LYP relaxation in a fixed cell for the elastic constants, 5 runs (6 atoms, 150 k-points, spin-polarised): from 93 s (1 step) to 13 min (3 steps) on 16 vCPUs, summing to 24 min.", "r²SCAN single point for the elastic constants, 7 runs (6 atoms, spin-polarised): from 11 s (150 k-points) to 24 s (252 k-points) on 4 vCPUs (AMD EPYC), summing to 1.9 min.", "r²SCAN single point for the elastic constants, 2 runs (6 atoms, spin-polarised): 14 s (150 k-points) and 16 s (252 k-points) on 4 vCPUs (AMD EPYC).", "r²SCAN single point for the elastic constants, 5 runs (6 atoms, 3,136 k-points, spin-polarised): 19 to 67 s each on 16 vCPUs, summing to 3.5 min.", "B3LYP single point for the elastic constants, 4 runs (6 atoms, 252 k-points, spin-polarised): 3.0 to 19 min each on 16 vCPUs (Intel Xeon), summing to 36 min.", "Together these used 20 vCPU-hours."]}}